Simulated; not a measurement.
{"formula": "Li3TaO4", "space_group": "P2/c", "property": "lattice thermal conductivity", "of": {"temperature_K": 600}, "method": {"name": "the phonons' Boltzmann equation with three-phonon, four-phonon and isotope scattering, and wave-like tunnelling between branches, on forces from r²SCAN", "program": "The DFT code, phono3py 4.13 and FourPhonon 1.3, with our own scripts for the force constants", "known_error": "In our tests near 300 K, some in PBEsol, crystals that were too anharmonic for this method or had imaginary modes came out at 0.3 to 4 times the measured value."}, "notes": ["The crystal is taken as perfectly ordered, and any mixing of its elements on one kind of site, as in a solid solution, would usually lower the conductivity, and greatly if their masses differ widely.", "An element's sites are numbered in the order in which the structure lists them.", "Wavevectors q are in the reciprocal axes of the conventional cell.", "The values leave out spin–orbit coupling.", "The remaining notes are on the crystal's structure and ground state.", "A crystal with this formula and space group has been made, but this one began from another, predicted structure, and needn't have the same arrangement of atoms.", "In a wide-gap oxide of Ti, V, Nb, Ta, Mo or W, the gap in r²SCAN is typically 0 to 15% below the measured edge of absorption, by our tests."], "caution": "Some of these results are doubtful; see the notes after them.", "values": {"conductivity_W_per_m_K": null}, "structure": {"cell": {"a": 5.106, "b": 6.03, "c": 5.107, "beta": 108.66}, "sites": [["Li", "2e", 0, 0.082, 0.25], ["Li", "2e", 0, 0.6318, 0.25], ["Li", "2f", 0.5, 0.8753, 0.25], ["Ta", "2f", 0.5, 0.3444, 0.25], ["O", "4g", 0.2569, 0.1366, 0.019], ["O", "4g", 0.276, 0.3921, 0.4997]], "relaxed_in": "r²SCAN", "starting_structure": "a calculated one from the Open Quantum Materials Database"}, "ground_state": {"method": "r²SCAN", "program": "dft", "energy_above_hull_meV_per_atom": 0, "magnetic_order": "none"}, "notes_on_the_results": {"notes": ["The conductivity isn't settled, since at 600 K the calculated widths of its phonons are on average 13.6% of their frequencies, and we trust this perturbation theory only up to 8%. Without four-phonon scattering, whose calculated rates are unsure once they are so high, the mean width would be 6.8%. The fitted force constants give no imaginary phonon.", "The solution itself came to 2.04 W/(m K), as a mean over directions. That and the figures below may be far off, and count as no values. In our tests, crystals that were too anharmonic mostly came out at 0.4 to 0.9 times their measured conductivities, but CuI at 4 times. The force constants were fitted to the forces in 86 randomly displaced supercells, with Born charges found by perturbation theory with r²SCAN.", "By direction, the solution came to 2.02 W/(m K) along a, 1.82 along b and 2.30 along c, and its principal values are 1.82, 1.98 and 2.31. The lowest lies along b.", "The heat capacity is 4.11 MJ/(m³ K). In displacements as large as classical thermal motion's, the cubic forces are 23% of the harmonic ones. The strongest bonds set that figure, which says little of a loosely held atom. Over all the modes, most of which carry little heat, the phonons' widths are on average 13.6% of their frequencies, and would be 6.8% without four-phonon scattering. Four-phonon collisions make 20% of the scattering of those that carry the heat.", "Half of the heat is carried by phonons below 61 cm⁻¹, and nine tenths below 527, in a spectrum that reaches 830. Half is carried by free paths of over 9.0 nm, in modes that hold 0.39% of the heat capacity. Half is carried by phonons that are faster than 3.4 km/s, and half by those that live longer than 2.4 ps. These medians follow whichever modes still carry the heat, so more scattering can raise them.", "By frequency, in steps of 100 cm⁻¹ from zero, the shares of the heat are 75, 6, 3, 3, 3, 4 and 3%, with 3% above 700. By branch, counted from the lowest at each wavevector, the first 6 carry 18, 36, 22, 3, 2 and 1%, and the other 42 together 20%.", "These are the 8 modes with the largest shares of the heat on this mesh of 567 wavevectors, each with its number of equivalent wavevectors, its frequency, speed and lifetime, and their joint share: branch 2 at q = (0, 1/7, 0), ×2, 32 cm⁻¹, 3.8 km/s, 25 ps, 5.5%; branch 3 at q = (0, 0, 1/9), ×2, 51 cm⁻¹, 6.4 km/s, 6.7 ps, 3.8%; branch 2 at q = (1/9, 0, −1/9), ×2, 35 cm⁻¹, 3.8 km/s, 16 ps, 3.1%; branch 3 at q = (0, 1/7, 0), ×2, 43 cm⁻¹, 5.2 km/s, 6.6 ps, 2.8%; branch 2 at q = (0, 1/7, 1/9), ×4, 41 cm⁻¹, 3.6 km/s, 8.2 ps, 2.6%; branch 3 at q = (0, 1/7, 1/9), ×4, 63 cm⁻¹, 5.4 km/s, 3.5 ps, 2.6%; branch 2 at q = (1/9, 1/7, 0), ×4, 40 cm⁻¹, 3.5 km/s, 7.6 ps, 2.4%; branch 3 at q = (1/9, 0, 0), ×2, 44 cm⁻¹, 5.4 km/s, 5.8 ps, 2.4%. The modes nearest Γ also stand for the longer waves that the mesh misses, so their shares, and those of the lowest frequencies, depend on the mesh. The four-phonon rates are sampled at random, so the lifetime and share of a mode that is scattered mostly that way can be far off.", "It would be 18% higher without four-phonon scattering, the same with one isotope of each element, and the same by relaxation times, which treat every collision as resisting the flow. Tunnelling between modes gives 39% of it, or 0.80 W/(m K), which is left out of the shares of the heat above. Our own correction for the longest sound waves, which phono3py's mesh samples poorly, gives 10% of the conductivity. In grains of 100 nm, whose walls scatter every phonon, it is 1.84 W/(m K), or 90% as much. That includes 0.80 W/(m K) of tunnelling, which was calculated again with the walls' scattering added to the modes' widths. Of the heat in those grains, tunnelling aside, half is carried below 68 cm⁻¹ and nine tenths below 563, and the lowest three branches carry 71%. With tunnelling, the conductivity within such a grain is 1.85 W/(m K) along a, 1.61 along b and 2.09 along c. Tunnelling isn't calculated again for the mean values without four-phonon scattering and with one isotope of each element, but is held at 0.80 W/(m K).", "By the fitted force constants, the lowest optical mode at Γ is 92 cm⁻¹, with 90% of its kinetic energy on Ta; and the lowest mode of the waves that double the cell, at q = (0, 1/2, 0), is 60 cm⁻¹, with 78% of its kinetic energy on Ta and 18% on O (12% on O2). A mode can be low because its atoms are heavy, so these shares needn't show which atom is held most loosely.", "At 600 K its phonons are strongly damped. Heat then also shifts their frequencies, which is left out, and can change the value by a third or more.", "A separate calculation of its harmonic spectrum, by frozen waves, found no imaginary mode at its own wavevectors."]}, "run_times": {"this_property": ["Drawing of randomly displaced supercells: 2 s on 4 vCPUs (AMD EPYC).", "r²SCAN single point, 48 runs: from 11 s (48 atoms, 4 k-points) to 30 s (80 atoms, 4 k-points) on 4 vCPUs (AMD EPYC), summing to 16 min.", "r²SCAN single point, 42 runs: from 7 s (64 atoms, 2×2×2 k-mesh) to 16 s (80 atoms, 12 k-points) on 16 vCPUs (AMD EPYC), summing to 7.0 min.", "r²SCAN DFPT permittivity and Born charges with their ground state (16 atoms, 60 k-points, further k-points of its own for the field's response): 8 s on 16 vCPUs (AMD EPYC).", "phono3py and FourPhonon, phonon Boltzmann transport with three-phonon scattering and randomly sampled four-phonon processes, after a fit of force constants to given forces (16 atoms, 567 three-phonon q-points): 7.7 min on 16 vCPUs (AMD EPYC).", "Together these used 5.0 vCPU-hours."]}}